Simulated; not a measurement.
{"formula": "SnO2", "space_group": "P4_2/mnm", "property": "the electronic and static permittivities, Born charges and optical vibrations at Γ", "method": {"name": "the dielectric response, starting from the crystal as relaxed in HSE06+D3", "program": "our DFT code", "run_in": "HSE06+D3", "as_run": ["Our DFT code calculated the response to a field and the vibrations at Γ by perturbation theory in HSE06+D3, for the relaxed crystal."], "by_quantity": ["birefringence: HSE06+D3, of the electrons alone, at long wavelengths; in size", "refractive index: HSE06+D3, of the electrons alone, at long wavelengths"], "in_general": "Perturbation theory gives the electronic permittivity and, except in most magnets, the Born charges. Where it can't take the ground state's functional, another stands in. Harmonic vibrations give the ions' part. Against measurements, r²SCAN's electronic permittivity was typically 5% off (HSE06's 2%), at worst 31% high or 66% low, and the top frequency 3%. Across 120 crystals, r²SCAN's static permittivity was typically 4% off below 20, and 21% above. Our DFT code gives the electrons' response and force constants. A repeat uses VASP. Our own scripts take slopes where runs give only forces or Berry phases, impose symmetry and sum rules, find the modes, and apply Gonze and Lee's formulas."}, "notes": ["Our DFT code calculated the response to a field and the vibrations at Γ by perturbation theory in HSE06+D3, for the relaxed crystal."], "values": {"electronic_permittivity": 3.84, "static_permittivity": 10.8, "refractive_index": 1.96, "birefringence": 0.092, "lowest_optical_vibration_at_Γ_in_cm⁻¹": 116, "highest_vibration_at_Γ_without_the_longitudinal_shift_in_cm⁻¹": 797, "highest_vibration_at_Γ_with_the_longitudinal_shift_in_cm⁻¹": 797}, "structure": {"cell": {"a": 4.722, "c": 3.179}, "sites": [["Sn", "2a", 0, 0, 0], ["O", "4f", 0.3058, 0.3058, 0]], "relaxed_in": "HSE06+D3", "starting_structure": "a measured one from the Crystallography Open Database"}, "notes_on_the_results": {"notes": ["Electronic permittivity ε∞, with the ions held: 3.72 in the plane of a and b and 4.09 along c, with a mean of 3.84. Well below the gap and above the vibrations, the mean gives a refractive index of 1.960, and the birefringence is 0.092, with the higher index for a field along c.", "Born charges in e, as means over directions: Sn +4.30 (principal values +3.76, +4.55 and +4.58), O −2.15 (principal values −2.79, −2.28 and −1.38).", "Static permittivity, with the ions free and the cell held: 11.6 in the plane of a and b and 9.18 along c, with a mean of 10.8. Of the 6.95 that the ions add to the mean, 3.36 comes from the vibration at 247 cm⁻¹ (kinetic energy 74% O and 26% Sn), 1.70 from that at 474 cm⁻¹ (79% O and 21% Sn) and 1.10 from that at 621 cm⁻¹ (93% O). The polar vibrations' mean frequency, weighted by what each adds and taken over inverse squares, is 305 cm⁻¹.", "Optical vibrations at Γ, without the longitudinal shift, in cm⁻¹: 116, 154, 247* (×2), 293* (×2), 388, 474*, 479 (×2), 581, 621* (×2), 642, 797. Those marked * are infrared-active. The lowest one's kinetic energy is 100% O, and the highest one's 100% O. With the field that a long polar wave brings, the polar vibrations reach 775 cm⁻¹ at most, so the highest frequency is still the 797 of one that isn't polar."]}, "run_times": {"this_calculation": ["Our DFT code, HSE06+D3 DFPT Γ-point phonons with their ground state (6 atoms, 250 k-points): 2.3 min on 16 vCPUs (Intel Xeon).", "Our DFT code, HSE06 single point (6 atoms, 54 k-points): 5 s on 16 vCPUs (Intel Xeon).", "Our DFT code, HSE06 DFPT permittivity and Born charges with their ground state (6 atoms, 54 k-points, 360-point k-mesh for the field's response in a reduced basis, 4×4×4 k-mesh for the exact exchange in that response): 7.1 min on 32 vCPUs (Intel Xeon).", "Together these used 4.4 vCPU-hours."]}}